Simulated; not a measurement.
{"material": "amorphous SiO₂/largely crystalline HfO₂ with an oxide layer of 75% Ga and 25% Ti", "family": "dipole layers between amorphous silica and largely crystalline hafnia", "design": {"dopant": "Ga", "codopant": "Ti", "share": 25}, "added_cations_1e14_per_cm2": {"Ga": 5.44, "Ti": 1.81}, "method": "Learned potentials made this structure. NEP89 quenched the two films, and PET-MAD relaxed them, and then, with every mass set to 25 u, melted the middle of the stack at 5000 K, held it at 3200 K for 4.5 ps, cooled it to 1400 K in 9 ps and then to 100 K, and relaxed it. r²SCAN at 500 eV (PAW, Γ point, dipole correction) then relaxed it for up to 12 steps, towards 0.12 eV/Å. Atoms tagged 0 stayed where the potentials put them, and those tagged 2 moved as one body. The undoped stacks' and crystalline oxides' values were calculated beforehand in the DFT code, with the same PAW files. A threshold shift is the vacuum step of a blank, which is the same stack with a layer of HfO₂, less this stack's.", "check_against_measurements": "This method missed its check: for six elements, differences between mean shifts were 0.32 V off, where 0.25 was allowed and predicting no change gives 0.44. That supports a large change's direction, and not its size. The other quantities are unchecked. No measured shift was compared for Ga. Measured with Ti alone, in other stacks: about +0.25 V for 1 nm of its oxide (Maeng et al., Applied Physics Letters 96, 082905, 2010).", "limits": "There is no silicon channel, gate metal or fixed charge, and the layer was put at the interface by hand. The potentials have no explicit long-range electrostatics. PET-MAD's energies favour large dipoles more than r²SCAN's do, so it probably exaggerates differences between layers. The slab's free faces can set its gap. The melt's height is fixed by an assumed volume for each oxide, which the added thickness mostly repeats.", "note": "This is one small glass. Its step scatters from glass to glass by 0.6 to 1.2 V, depending on the layer, so only the mean of many is a prediction. A state's shares are as the DFT code divides it among the atoms, and another division would give other shares.", "zero_of_the_shifts": "The blank only adds HfO₂ to HfO₂, which should shift nothing, yet its vacuum step lies 0.26 ± 0.05 V from that of the stack with no layer, for an unknown cause. So the zero of these shifts is unsure by about that much, and those from the blank were mostly more negative than the measured ones.", "threshold_shift_of_all_cells_V": {"mean": 0.077, "standard_error": 0.066, "cells": 128, "mean_from_the_stack_with_no_layer": 0.342}, "r2SCAN": {"vacuum_step_hafnia_less_silica_eV": 0.407, "slab_gap_eV": 2.678, "highest_filled_state_shares": {"Si": 0.0, "O": 0.94, "Hf": 0.06, "Ga": 0.0, "Ti": 0.0}, "lowest_empty_state_shares": {"Si": 0.02, "O": 0.21, "Hf": 0.03, "Ga": 0.0, "Ti": 0.74}, "threshold_shift_V": -0.803, "largest_force_left_eV_per_angstrom": 0.081, "dopants": {"Ga": {"effective_coordination_number": 4.07, "oxygen_bond_angstrom": 1.886, "share_of_its_oxygens_on_Si": 0.43, "share_of_its_oxygens_on_Hf": 0.76}, "Ti": {"effective_coordination_number": 3.82, "oxygen_bond_angstrom": 1.848, "share_of_its_oxygens_on_Si": 0.56, "share_of_its_oxygens_on_Hf": 0.56}}, "Si_O_Si_bridges": 40, "oxygens_on_one_Si": 16, "O_O_bonds": 0}, "structure_from_the_learned_potentials": {"cell_angstrom": [10.5, 10.5, 30.0], "elements": "Si O O Si Si Si Si O O Si Si O Si O O O O O O Si O O Si O O O O Si O Si O Si O O O O O O Si O O O Si O Si O Si Si O Si O Si Si O O Si O O O O O O O Si O Si O O O O O O O O O O Hf O O O O O O Hf Hf O Hf Hf Hf Hf O Hf O O Hf Hf Hf O O O O O O Hf Hf O O O O O O O Hf O O Hf O O O O O Hf O Hf O O O O O O O Hf O Hf O Hf Hf O O O Hf O Hf Hf O Ga O Ti Ga O Ga O O Ti O O O Ga O O Ga Ga O O O", "tags": "111001111100101010001101100110101000101010111000011100101001101101110101111211211211111112111211211121221121112122111221211122121221121121112211111111111111111111111", "positions_angstrom": [[2.048, 10.221, 16.052], [3.769, 3.82, 11.013], [2.122, 6.242, 10.403], [3.596, 3.694, 6.767], [5.059, 10.08, 8.587], [7.588, 4.52, 12.09], [1.139, 6.321, 13.874], [9.191, 0.926, 16.702], [6.925, 1.592, 14.341], [2.437, 7.591, 11.282], [6.963, 6.134, 8.354], [6.933, 4.547, 8.645], [9.332, 9.948, 11.192], [4.485, 0.013, 5.376], [4.787, 2.261, 12.854], [4.47, 0.942, 7.891], [10.053, 1.864, 13.928], [0.477, 1.61, 8.034], [4.698, 9.013, 7.439], [1.615, 8.083, 7.226], [2.968, 0.244, 12.289], [10.257, 5.852, 9.481], [4.222, 6.594, 6.72], [10.45, 10.148, 12.39], [7.89, 3.567, 10.825], [10.227, 4.294, 7.376], [6.672, 10.283, 8.753], [5.242, 8.335, 12.657], [5.369, 9.915, 13.21], [5.058, 1.201, 6.374], [8.431, 3.835, 13.275], [3.952, 9.093, 5.975], [9.997, 0.054, 9.862], [4.401, 7.62, 5.439], [2.312, 8.982, 6.017], [0.42, 6.954, 7.153], [3.983, 7.812, 11.771], [8.428, 6.353, 7.652], [4.046, 2.848, 9.706], [5.656, 6.439, 7.462], [2.309, 6.201, 15.041], [4.059, 3.789, 8.314], [3.074, 10.46, 10.69], [3.067, 1.489, 10.008], [7.084, 3.188, 9.492], [4.502, 2.638, 5.923], [7.608, 0.792, 7.854], [0.862, 3.185, 7.851], [8.03, 2.126, 8.726], [7.732, 7.389, 11.058], [5.99, 4.592, 12.311], [0.967, 5.049, 10.226], [9.959, 5.845, 7.892], [2.048, 3.235, 6.751], [9.016, 8.365, 10.935], [10.395, 0.1, 8.288], [6.963, 7.048, 9.679], [1.39, 3.783, 9.278], [3.802, 5.15, 6.118], [4.454, 9.859, 10.051], [2.111, 9.074, 10.594], [8.996, 0.065, 7.425], [1.558, 7.207, 12.608], [4.571, 3.823, 12.433], [0.916, 9.347, 8.027], [10.215, 0.196, 13.884], [5.648, 2.495, 9.852], [8.758, 10.059, 14.385], [6.688, 1.162, 6.538], [0.389, 4.297, 11.5], [2.917, 7.122, 7.635], [8.131, 6.026, 11.83], [3.604, 7.724, 21.165], [0.008, 6.134, 19.703], [0.032, 9.26, 19.728], [6.752, 0.279, 24.624], [2.234, 3.885, 15.23], [4.376, 9.907, 18.222], [8.682, 6.055, 22.983], [6.47, 1.28, 19.372], [1.189, 3.74, 19.957], [9.946, 4.015, 22.242], [3.816, 4.623, 13.641], [10.199, 0.274, 18.434], [9.272, 7.682, 18.881], [6.224, 9.918, 16.432], [3.148, 1.066, 19.005], [3.839, 5.889, 17.92], [0.212, 2.393, 21.216], [5.279, 5.855, 23.493], [9.122, 7.643, 20.932], [5.698, 2.141, 21.473], [8.816, 4.023, 18.375], [3.592, 9.446, 23.451], [4.836, 8.746, 20.042], [10.365, 5.94, 21.689], [7.618, 7.633, 22.277], [3.872, 2.394, 20.373], [6.902, 2.362, 16.966], [9.397, 1.741, 19.613], [6.664, 4.856, 24.467], [9.832, 6.237, 17.322], [0.384, 7.556, 22.747], [5.512, 9.898, 23.433], [0.247, 4.586, 18.342], [6.566, 8.436, 20.759], [7.426, 2.722, 22.534], [6.307, 6.038, 21.765], [8.737, 4.182, 15.806], [4.015, 5.014, 19.739], [2.004, 2.518, 22.368], [5.012, 7.194, 18.848], [2.756, 0.59, 22.196], [6.077, 7.926, 23.603], [4.51, 7.158, 16.36], [8.4, 2.33, 15.418], [4.353, 1.961, 17.508], [6.397, 0.311, 21.816], [4.638, 4.142, 22.47], [7.684, 6.431, 18.899], [3.525, 6.586, 23.995], [2.99, 4.119, 21.325], [1.102, 3.607, 16.772], [0.89, 7.275, 16.442], [8.56, 9.312, 22.894], [9.904, 0.847, 22.338], [3.873, 4.472, 16.329], [8.916, 2.442, 24.573], [1.888, 6.084, 17.804], [1.852, 5.681, 21.961], [4.472, 1.332, 23.02], [6.137, 5.544, 19.862], [1.648, 0.582, 17.401], [8.194, 0.971, 23.454], [3.711, 10.387, 20.58], [10.198, 9.306, 21.759], [8.318, 4.098, 23.668], [5.922, 4.881, 17.844], [1.387, 1.018, 20.05], [8.341, 9.56, 18.383], [2.475, 7.714, 22.751], [1.47, 9.645, 22.499], [8.222, 9.343, 16.363], [7.782, 5.534, 16.878], [6.651, 8.217, 11.914], [7.776, 2.63, 19.051], [6.692, 3.665, 20.219], [4.756, 5.916, 14.886], [7.12, 0.222, 13.212], [2.651, 2.118, 14.453], [4.507, 9.011, 16.505], [6.225, 5.072, 15.361], [5.258, 7.347, 13.919], [3.842, 0.964, 13.673], [10.494, 7.113, 14.661], [0.814, 4.674, 13.92], [8.002, 0.25, 11.651], [5.895, 0.778, 17.707], [7.767, 7.466, 16.283], [3.587, 10.394, 15.414], [10.179, 3.544, 12.942], [5.354, 3.415, 16.878], [10.24, 8.811, 17.101], [2.349, 8.707, 16.577], [0.936, 10.279, 14.872]]}, "structure_after_r2SCAN": {"cell_angstrom": [10.5, 10.5, 30.0], "elements": "Si O O Si Si Si Si O O Si Si O Si O O O O O O Si O O Si O O O O Si O Si O Si O O O O O O Si O O O Si O Si O Si Si O Si O Si Si O O Si O O O O O O O Si O Si O O O O O O O O O O Hf O O O O O O Hf Hf O Hf Hf Hf Hf O Hf O O Hf Hf Hf O O O O O O Hf Hf O O O O O O O Hf O O Hf O O O O O Hf O Hf O O O O O O O Hf O Hf O Hf Hf O O O Hf O Hf Hf O Ga O Ti Ga O Ga O O Ti O O O Ga O O Ga Ga O O O", "tags": "111001111100101010001101100110101000101010111000011100101001101101110101111211211211111112111211211121221121112122111221211122121221121121112211111111111111111111111", "positions_angstrom": [[2.061, 10.387, 16.116], [3.812, 3.896, 11.03], [2.124, 6.31, 10.421], [3.596, 3.694, 6.767], [5.059, 10.08, 8.587], [7.614, 4.592, 12.087], [1.146, 6.459, 13.946], [9.199, 1.108, 16.791], [6.959, 1.731, 14.378], [2.43, 7.665, 11.314], [6.963, 6.134, 8.354], [6.933, 4.547, 8.645], [9.335, 10.03, 11.231], [4.485, 0.013, 5.376], [4.801, 2.367, 12.906], [4.47, 0.942, 7.891], [10.076, 2.001, 13.985], [0.477, 1.61, 8.034], [4.698, 9.013, 7.439], [1.615, 8.083, 7.226], [2.992, 0.33, 12.321], [10.276, 5.849, 9.479], [4.222, 6.594, 6.72], [10.442, 10.274, 12.434], [7.903, 3.599, 10.841], [10.227, 4.294, 7.376], [6.672, 10.283, 8.753], [5.242, 8.454, 12.675], [5.394, 10.033, 13.212], [5.058, 1.201, 6.374], [8.463, 3.964, 13.293], [3.952, 9.093, 5.975], [9.996, 0.077, 9.866], [4.401, 7.62, 5.439], [2.312, 8.982, 6.017], [0.42, 6.954, 7.153], [3.967, 7.911, 11.815], [8.428, 6.353, 7.652], [4.067, 2.896, 9.737], [5.656, 6.439, 7.462], [2.325, 6.322, 15.098], [4.059, 3.789, 8.314], [3.088, 10.523, 10.725], [3.092, 1.547, 10.031], [7.102, 3.199, 9.508], [4.502, 2.638, 5.923], [7.608, 0.792, 7.854], [0.862, 3.185, 7.851], [8.03, 2.126, 8.726], [7.724, 7.458, 11.05], [6.02, 4.674, 12.315], [1.001, 5.076, 10.234], [9.959, 5.845, 7.892], [2.048, 3.235, 6.751], [9.004, 8.447, 10.976], [10.395, 0.1, 8.288], [6.983, 7.083, 9.657], [1.39, 3.783, 9.278], [3.802, 5.15, 6.118], [4.447, 9.897, 10.054], [2.104, 9.151, 10.625], [8.996, 0.065, 7.425], [1.554, 7.287, 12.639], [4.592, 3.929, 12.474], [0.916, 9.347, 8.027], [10.227, 0.337, 13.936], [5.663, 2.517, 9.862], [8.785, 10.209, 14.466], [6.688, 1.162, 6.538], [0.485, 4.342, 11.544], [2.917, 7.122, 7.635], [8.155, 6.092, 11.792], [3.592, 7.891, 21.273], [0.008, 6.336, 19.797], [0.02, 9.451, 19.836], [6.73, 0.468, 24.727], [2.25, 4.049, 15.295], [4.365, 10.087, 18.314], [8.66, 6.244, 23.086], [6.472, 1.495, 19.459], [1.163, 3.938, 20.064], [9.924, 4.204, 22.345], [3.85, 4.749, 13.675], [10.207, 0.46, 18.544], [9.252, 7.858, 18.987], [6.224, 10.097, 16.538], [3.13, 1.246, 19.108], [3.837, 6.053, 17.996], [0.189, 2.587, 21.333], [5.257, 6.044, 23.596], [9.101, 7.829, 21.032], [5.682, 2.337, 21.58], [8.82, 4.21, 18.457], [3.57, 9.635, 23.554], [4.802, 8.917, 20.139], [10.345, 6.131, 21.795], [7.596, 7.822, 22.38], [3.845, 2.566, 20.489], [6.871, 2.525, 17.005], [9.379, 1.929, 19.72], [6.642, 5.045, 24.57], [9.829, 6.411, 17.414], [0.362, 7.745, 22.85], [5.49, 10.086, 23.536], [0.257, 4.785, 18.445], [6.524, 8.608, 20.857], [7.404, 2.91, 22.637], [6.3, 6.218, 21.865], [8.726, 4.344, 15.874], [4.0, 5.182, 19.818], [1.982, 2.707, 22.471], [4.977, 7.377, 18.93], [2.734, 0.779, 22.299], [6.055, 8.115, 23.706], [4.51, 7.324, 16.435], [8.396, 2.486, 15.5], [4.337, 2.148, 17.635], [6.375, 0.5, 21.919], [4.616, 4.331, 22.573], [7.666, 6.611, 18.996], [3.503, 6.776, 24.098], [2.974, 4.311, 21.431], [1.15, 3.818, 16.863], [0.873, 7.455, 16.525], [8.538, 9.501, 22.998], [9.882, 1.036, 22.442], [3.896, 4.635, 16.38], [8.894, 2.631, 24.676], [1.889, 6.277, 17.877], [1.83, 5.87, 22.064], [4.45, 1.522, 23.123], [6.114, 5.74, 19.967], [1.656, 0.736, 17.467], [8.172, 1.16, 23.557], [3.665, 10.554, 20.671], [10.176, 9.493, 21.872], [8.296, 4.287, 23.771], [5.922, 5.054, 17.928], [1.357, 1.232, 20.105], [8.348, 9.752, 18.473], [2.453, 7.903, 22.854], [1.448, 9.834, 22.602], [8.226, 9.536, 16.459], [7.789, 5.712, 16.959], [6.611, 8.257, 11.884], [7.783, 2.839, 19.181], [6.692, 3.871, 20.33], [4.766, 6.084, 14.947], [7.125, 0.368, 13.252], [2.656, 2.27, 14.487], [4.511, 9.175, 16.61], [6.251, 5.306, 15.422], [5.25, 7.508, 13.964], [3.822, 1.094, 13.725], [10.524, 7.292, 14.726], [0.8, 4.817, 13.996], [8.007, 0.335, 11.688], [5.888, 0.958, 17.811], [7.797, 7.658, 16.402], [3.606, 10.567, 15.483], [10.214, 3.661, 12.996], [5.34, 3.576, 17.001], [10.251, 8.992, 17.194], [2.361, 8.868, 16.627], [0.961, 10.433, 14.919]]}, "run_times": ["melt and quench of 2 cells with the learned potential PET-MAD, 64 runs (165 atoms): 2,139 to 5,651 s each on 4 vCPUs (AMD EPYC, Intel Xeon).", "r²SCAN relaxation, 128 runs (165 atoms): 107 to 778 s each on 16 vCPUs (AMD EPYC, Intel Xeon).", "HSE06 single point, 4 runs (165 atoms): 545 to 797 s each on 16 vCPUs (AMD EPYC)."]}